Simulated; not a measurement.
{"formula": "Ba2Fe3O8", "space_group": "P-1", "property": "orbital make-up of the electronic states", "method": {"name": "r²SCAN+U (U = 2.5 eV on Fe), with Löwdin's projections of the states", "program": "our DFT code", "known_error": "In our tests on eleven compounds of Cr to Ni, VASP's U, which acts on other orbitals than our DFT code's, gave the d states 1 to 9 points more of the valence edge, in one made the lowest empty state another band's, and moved the d states' centre up by up to 0.4 eV and the anion's p down by up to 0.6 in the five where those were compared, while another choice of orbitals often changes a share by 10 to 60% of itself."}, "notes": ["Our DFT code projects the states on free atoms' orbitals, made orthogonal by Löwdin's method, and our own script averages over energy, so counts and shares are approximate.", "A shell's centre is the mean energy of the middle 80% of its filled states, over all its element's atoms, and its marks are the means around their 10% and 90% points. Its count includes its share of the bonds, so a formally empty shell has one too.", "What a shell has below the lowest energy that is counted, as in the 2s bands of N, O and F, is left out, so its count can be short.", "Energies are from the valence-band top, and states are counted down to −12 eV, or −17 for Ba 5p. A shell may have gaps between its marks, so its centre is a mean and needn't be a level. Weight in a distant band can pull a mark far out, and the centre too.", "The U lowers the filled states of the shell that it acts on and raises the empty ones, so these figures depend on its size.", "The shares of the highest filled and the lowest empty state are means over any states that are degenerate with them. Those within 0.3 eV can differ, since a flatter band nearby can outweigh that state.", "The rest of the states lies in shells that aren't named, such as most elements' outer s, or in no orbital, as between the atoms. Most metals' empty p shells aren't projected on, so their neighbours' counts and shares take in part of that weight.", "The empty d shell of Ba is projected on for the shares, and not for the counts.", "The d shell of Ba is wide enough to take in part of the neighbours' states, so its weight in the filled states can be too high.", "These states are calculated without spin–orbit coupling, which would split Ba 5p.", "The remaining notes are on the crystal's structure and ground state.", "In our tests on oxides, the gap in r²SCAN with a U missed measured ones by 0.5 eV on average, and was about as often too wide as too narrow.", "r²SCAN+U can choose the wrong magnetic order, or give one to a crystal that really has none.", "With a U, an order of the d orbitals can distort a crystal far more than it really does."], "caution": "The crystal's structure or ground state is in some doubt; see the notes after the results.", "values": {"filled_shells": {"Ba 5p": {"electrons_per_atom": 5.9, "centre_eV": -10.6, "lower_mark_eV": -10.8, "upper_mark_eV": -9.4}, "Fe 3d": {"electrons_per_atom": 5.7, "centre_eV": -5.24, "lower_mark_eV": -6.6, "upper_mark_eV": -1.7}, "O 2p": {"electrons_per_atom": 5.1, "centre_eV": -2.42, "lower_mark_eV": -5.2, "upper_mark_eV": -0.6}}, "shares_within_0.3_eV_of_the_valence_band_top_percent": {"O 2p": 79, "Fe 3d": 16, "Ba 5d": 2, "the rest": 3}, "shares_within_0.3_eV_of_the_conduction_band_bottom_percent": {"O 2p": 56, "Fe 3d": 35, "Ba 5d": 3, "the rest": 6}, "shares_of_the_highest_filled_state_percent": {"O 2p": 78, "Fe 3d": 18, "Ba 5d": 1, "the rest": 3}, "shares_of_the_lowest_empty_state_percent": {"O 2p": 55, "Fe 3d": 35, "Ba 5d": 3, "the rest": 6}}, "structure": {"cell": {"a": 5.265, "b": 6.391, "c": 6.476, "alpha": 110.29, "beta": 112.62, "gamma": 94.62}, "sites": [["Ba", "2i", 0.2534, 0.7198, 0.4456], ["Fe", "1a", 0, 0, 0], ["Fe", "2i", 0.4206, 0.2716, 0.9681], ["O", "2i", 0.1019, 0.0242, 0.7617], ["O", "2i", 0.2507, 0.2878, 0.1844], ["O", "2i", 0.3051, 0.4718, 0.7899], ["O", "2i", 0.3613, 0.8746, 0.1546]], "relaxed_in": "r²SCAN+U (U = 2.5 eV on Fe)", "starting_structure": "a guess, made by putting other elements into a known structure and scaling its cell"}, "ground_state": {"method": "r²SCAN+U", "program": "our DFT code", "energy_above_hull_meV_per_atom": 54, "magnetic_order": "antiferromagnetic"}, "notes_on_the_results": {"notes": ["The highest energy at which Ba 5p holds most of the states is −10.32 eV, and the next band begins 3.25 eV above that.", "The remaining notes are on the crystal's structure and ground state.", "The crystal's relaxation began in space group C2/m with 13 atoms in the primitive cell, and didn't keep that symmetry.", "The electrons with a U may settle in several states, and this is the lowest that a search found in this cell."]}, "run_times": {"this_property": ["Our DFT code, r²SCAN+U single point with density of states, 2 runs (26 atoms, 90 k-points, 600-point k-mesh for the density of states, spin-polarised): 5.2 to 13 min each on 16 vCPUs (Intel Xeon).", "Of these, the runs added for the analysis of the shells (methods run: r²SCAN+U) used 3.3 vCPU-hours.", "Of these, the runs added for the analysis of the band edges (methods run: r²SCAN+U) used 83 vCPU-minutes.", "A calculation may also rest on runs that weren't added for it."]}}